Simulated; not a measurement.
{"material": "amorphous Si₅₈Y₃₇Ti₅ oxide", "family": "silicate, aluminate and oxynitride glasses", "design": {"Al": 0, "Mg": 0, "Sr": 0, "La": 0, "Y": 37, "Sc": 0, "Ta": 0, "Ti": 5, "nitrogen": 0}, "nominal_atomic_percent": {"Si": 20.6, "Y": 13.14, "Ti": 1.78, "O": 64.48}, "method": "A learned potential (a NEP fitted to r²SCAN) cooled 16 melts of about 398 atoms from 3834 K at 7 K/ps in LAMMPS. Anions were kept from pairing in the melts, and any percentage of N in the name is of the anions. The densities and neighbours are the potential's, at 300 K, over the 16 that stayed amorphous. The mean coordination counts the anions around a cation, which lie within 2.1 Å of Si, 2.55 Å of Ti and 3 Å of Y. The neighbours are counted in the same way. The rest are means over small cells, which the potential quenched faster. r²SCAN in the DFT code relaxed the atoms without spin, in a cell whose volume the potential had set, and HSE06 was run on the result. A gap lies between a cell's highest filled and lowest empty levels at Γ, so tail and defect states count. The formation energy is from the elements' crystals and O₂ and N₂ molecules, with no correction. The quench is many orders of magnitude faster than any real melt's, and the glass has no hydrogen or pores, so a deposited film may be denser or lighter. This composition may crystallise or unmix when it is really melted.", "check_against_measurements": {"summary": "This method's density was compared with 56 measurements on bulk silicate, aluminate and oxynitride glasses, of which 23 were new after the potential's last refit. It was 4% low on average and 11% low at worst, in the only glass with Ta, and a change between two glasses was off by 3.7% (root mean square). Only one glass had Ti, and every one with nitrogen also had Mg, Sr, Sc, Y or La. The number density is the same quantity over the known mean mass, so it has the same errors. No deposited film was compared, and nor was any gap, formation energy or coordination number.", "properties": {"density": {"bar": "met", "least_change_taken_as_resolved": "8%"}, "number density": {"bar": "met", "least_change_taken_as_resolved": "8%"}}}, "density_g_per_cm3": {"mean": 3.42, "standard_error": 0.011}, "atoms_per_nm3": {"mean": 71.927, "standard_error": 0.227}, "mean_coordination": {"mean": 4.997, "standard_error": 0.012}, "formation_energy_ev_per_atom": {"mean": -3.249, "standard_error": 0.005}, "r2scan_gap_ev": {"mean": 3.599, "standard_error": 0.087}, "hse06_gap_ev": {"mean": 4.964, "standard_error": 0.093}, "each_glass_density_g_per_cm3": [3.427, 3.467, 3.454, 3.434, 3.483, 3.386, 3.35, 3.39, 3.412, 3.419, 3.463, 3.375, 3.448, 3.434, 3.455, 3.319], "neighbours": {"Si": {"O": {"number": 4.005, "distance_angstrom": 1.633}}, "Ti": {"O": {"number": 4.85, "distance_angstrom": 1.922}}, "Y": {"O": {"number": 6.574, "distance_angstrom": 2.372}}}, "small_cells": {"asked": 6, "relaxed": 6, "with_hse06": 6, "whose_relaxation_ended_early": 0, "with_crystalline_order": 0}, "run_times": ["a learned potential's quench at 7 K/ps in LAMMPS, 4 melts to a run, 4 runs (397 atoms): 3,460 to 4,140 s each on 4 vCPUs (AMD EPYC).", "a learned potential's quench of 6 small cells in LAMMPS (79 atoms): 236 s on 4 vCPUs (AMD EPYC).", "r²SCAN relaxation, 6 runs (79 to 84 atoms): 36 to 75 s each on 16 vCPUs (AMD EPYC, Intel Xeon).", "r²SCAN single point, 6 runs (79 to 84 atoms): 6 to 13 s each on 16 vCPUs (AMD EPYC).", "HSE06 single point, 6 runs (79 to 84 atoms): 13 to 25 s each on 16 vCPUs (AMD EPYC, Intel Xeon)."]}